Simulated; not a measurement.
{"material": "TiN(001) on IrSi(011) (MnP structure)", "family": "metal films on silicides and a germanide", "design": {"metal": "TiN(001)", "substrate": "IrSi(011)"}, "interface": "TiN(001) on IrSi(011) (MnP structure)", "metal_structure": "rock salt", "model": "A clean film on a clean face, at 0 K. It is strained to a common cell with at least six of its atoms to a layer, and never to a smaller one or a multiple of that, even where the two lattices match, so it usually meets the face at many different sites. The work of adhesion is the work to part them, or twice the metal's surface energy if that is less. The contact angle follows from it by the Young–Dupré equation.", "method": "r²SCAN+rVV10 with PAW at 450 eV, in the DFT code. The learned potential PET-MAD searched for the face's reconstruction and the film's placing, and DFT relaxed the lowest that it found, with the ceramic's lower half held and the film's outer layers rigid. There is no dipole correction. Each material's crystal and surface energy, and an insulator's band edges, were calculated once beforehand, and aren't among this design's timed runs.", "check_against_measurements": {"summary": "No measurement of wetting was found for these crystals, so the values are unchecked. On insulating oxides and halides, the same method's changes were 0.73 J/m² off, against 0.84 for predicting none.", "properties": {}}, "warnings": ["The film is perfectly ordered, and none of its elements is let gather at a face. Its contact angle is only formal."], "caution": "Some of these results are doubtful; see the notes after them.", "work_of_adhesion_J_per_m2": 2.04, "work_to_part_J_per_m2": 2.04, "work_to_part_before_sides_relax_J_per_m2": 3.06, "work_to_part_by_PET_MAD_J_per_m2": 1.19, "given_back_as_sides_relax_J_per_m2": {"film": 0.8, "ceramic": 0.22}, "contact_angle_degrees": 82, "metal_surface_energy_J_per_m2": 1.78, "ceramic_surface_energy_mean_of_both_faces_J_per_m2": 2.0, "first_layer_above_highest_ceramic_atom_angstrom": 1.9, "first_layer_to_nearest_ceramic_atom": {"N–Si": {"least_angstrom": 1.91, "mean_angstrom": 2.67, "film_atoms": 9, "film_atoms_near_the_least": 4, "near_means_within_angstrom": 0.35}, "N–Ir": {"least_angstrom": 2.59, "mean_angstrom": 3.04, "film_atoms": 9, "film_atoms_near_the_least": 3, "near_means_within_angstrom": 0.35}, "Ti–Si": {"least_angstrom": 2.59, "mean_angstrom": 2.76, "film_atoms": 9, "film_atoms_near_the_least": 8, "near_means_within_angstrom": 0.35}, "Ti–Ir": {"least_angstrom": 2.78, "mean_angstrom": 2.93, "film_atoms": 9, "film_atoms_near_the_least": 9, "near_means_within_angstrom": 0.35}}, "in_the_top_angstrom_of_a_cell_of_the_bare_face": "2 Si and 4 Ir", "area_angstrom2": 78.1, "film_principal_strains": [0.0372, -0.0629], "angle_as_laid_between_film_shortest_in_plane_bond_and_face_shortest_repeat_degrees": 10.3, "k_mesh": [3, 3, 1], "crystals": ["IrSi is indexed in Pnma, with a = 5.536 Å, b = 3.232 Å, c = 6.268 Å, as DFT relaxed it. It started from the Crystallography Open Database's entry 1527672, which PET-MAD relaxed first."], "structure_relaxed_by_PET_MAD": {"cell_angstrom": [[5.536, 7.052, 0.0], [-5.536, 7.052, 0.0], [0.0, 0.0, 26.618]], "elements": ["Si", "Si", "Si", "Si", "Ir", "Ir", "Ir", "Ir", "Ir", "Ir", "Ir", "Ir", "Si", "Si", "Si", "Si", "Si", "Si", "Si", "Si", "Ir", "Ir", "Ir", "Ir", "Ir", "Ir", "Ir", "Ir", "Si", "Si", "Si", "Si", "Si", "Si", "Si", "Si", "Ir", "Ir", "Ir", "Ir", "Ir", "Ir", "Ir", "Ir", "Si", "Si", "Si", "Si", "Ti", "Ti", "Ti", "Ti", "Ti", "Ti", "Ti", "Ti", "Ti", "N", "N", "N", "N", "N", "N", "N", "N", "N", "Ti", "Ti", "Ti", "Ti", "Ti", "Ti", "Ti", "Ti", "Ti", "N", "N", "N", "N", "N", "N", "N", "N", "N", "Ti", "Ti", "Ti", "Ti", "Ti", "Ti", "Ti", "Ti", "Ti", "N", "N", "N", "N", "N", "N", "N", "N", "N", "Ti", "Ti", "Ti", "Ti", "Ti", "Ti", "Ti", "Ti", "Ti", "N", "N", "N", "N", "N", "N", "N", "N", "N"], "positions_angstrom": [[-0.994, 12.739, 5.501], [-0.994, 5.687, 5.501], [-1.772, 9.214, 5.5], [3.764, 9.214, 5.5], [0.044, 0.661, 6.12], [0.044, 7.713, 6.12], [2.728, 4.188, 6.122], [-2.808, 4.188, 6.122], [-0.076, 10.715, 6.328], [-0.076, 3.663, 6.328], [-2.688, 7.189, 6.325], [2.848, 7.189, 6.325], [1.053, 5.709, 6.996], [1.053, 12.761, 6.996], [-3.817, 9.235, 6.997], [1.719, 9.235, 6.997], [-1.02, 7.21, 8.15], [4.516, 7.21, 8.15], [-1.746, 10.736, 8.152], [-1.746, 3.684, 8.152], [0.01, 2.192, 8.902], [0.01, 9.244, 8.902], [2.758, 5.718, 8.902], [-2.778, 5.718, 8.902], [-0.017, 12.307, 9.074], [0.015, 5.251, 9.169], [-2.778, 8.712, 9.123], [2.787, 8.75, 9.188], [-4.544, 7.219, 10.016], [1.103, 7.253, 9.982], [1.807, 3.705, 9.968], [1.703, 10.807, 9.84], [3.694, 5.439, 11.077], [-1.718, 5.229, 10.975], [-1.166, 8.882, 10.995], [-1.016, 1.662, 11.075], [0.034, 3.763, 11.801], [-0.005, 10.966, 11.671], [-2.842, 7.231, 11.877], [2.648, 7.363, 12.13], [-0.057, 13.868, 12.197], [-0.119, 6.896, 11.973], [-2.768, 10.453, 12.136], [2.795, 10.203, 11.852], [1.137, 1.738, 12.758], [0.766, 9.037, 12.694], [1.499, 5.376, 12.774], [-3.739, 5.103, 12.652], [-0.676, 15.239, 14.793], [1.158, 17.592, 14.732], [-1.288, 19.144, 13.994], [-3.67, 20.779, 14.728], [3.206, 19.978, 14.783], [0.657, 21.447, 14.725], [-1.854, 23.022, 14.668], [-2.957, 16.831, 14.752], [-0.084, 25.406, 14.656], [2.824, 21.924, 14.831], [-0.949, 17.298, 14.813], [-3.411, 18.811, 14.544], [-0.309, 13.281, 14.759], [1.019, 19.534, 14.642], [-1.502, 21.007, 14.811], [1.497, 15.652, 14.692], [0.356, 23.422, 14.557], [3.429, 17.955, 14.765], [-0.295, 13.26, 16.9], [1.564, 15.641, 16.854], [-0.936, 17.235, 16.878], [-3.369, 18.784, 16.883], [3.431, 17.972, 16.88], [0.942, 19.54, 16.88], [-1.515, 21.08, 16.848], [2.783, 21.912, 16.919], [0.326, 23.453, 16.827], [-0.587, 15.247, 16.855], [1.243, 17.59, 16.834], [-1.213, 19.159, 16.927], [-3.67, 20.729, 16.827], [3.094, 19.936, 16.857], [0.631, 21.494, 16.824], [-1.824, 23.057, 16.802], [-3.066, 16.826, 16.841], [0.03, 25.409, 16.806], [-0.596, 15.238, 19.006], [1.25, 17.588, 19.006], [-1.211, 19.156, 19.006], [-3.671, 20.723, 19.006], [3.095, 19.939, 19.006], [0.635, 21.506, 19.006], [-1.826, 23.073, 19.006], [-3.056, 16.805, 19.006], [0.02, 25.424, 19.006], [2.788, 21.898, 19.006], [-0.903, 17.197, 19.006], [-3.364, 18.764, 19.006], [-0.288, 13.279, 19.006], [0.942, 19.547, 19.006], [-1.518, 21.114, 19.006], [1.557, 15.63, 19.006], [0.327, 23.465, 19.006], [3.403, 17.98, 19.006], [-0.288, 13.279, 21.118], [1.557, 15.63, 21.118], [-0.903, 17.197, 21.118], [-3.364, 18.764, 21.118], [3.403, 17.98, 21.118], [0.942, 19.547, 21.118], [-1.518, 21.114, 21.118], [2.788, 21.898, 21.118], [0.327, 23.465, 21.118], [-0.596, 15.238, 21.118], [1.25, 17.588, 21.118], [-1.211, 19.156, 21.118], [-3.671, 20.723, 21.118], [3.095, 19.939, 21.118], [0.635, 21.506, 21.118], [-1.826, 23.073, 21.118], [-3.056, 16.805, 21.118], [0.02, 25.424, 21.118]]}, "structure_relaxed_by_DFT": {"cell_angstrom": [[5.536, 7.052, 0.0], [-5.536, 7.052, 0.0], [0.0, 0.0, 26.618]], "elements": ["Si", "Si", "Si", "Si", "Ir", "Ir", "Ir", "Ir", "Ir", "Ir", "Ir", "Ir", "Si", "Si", "Si", "Si", "Si", "Si", "Si", "Si", "Ir", "Ir", "Ir", "Ir", "Ir", "Ir", "Ir", "Ir", "Si", "Si", "Si", "Si", "Si", "Si", "Si", "Si", "Ir", "Ir", "Ir", "Ir", "Ir", "Ir", "Ir", "Ir", "Si", "Si", "Si", "Si", "Ti", "Ti", "Ti", "Ti", "Ti", "Ti", "Ti", "Ti", "Ti", "N", "N", "N", "N", "N", "N", "N", "N", "N", "Ti", "Ti", "Ti", "Ti", "Ti", "Ti", "Ti", "Ti", "Ti", "N", "N", "N", "N", "N", "N", "N", "N", "N", "Ti", "Ti", "Ti", "Ti", "Ti", "Ti", "Ti", "Ti", "Ti", "N", "N", "N", "N", "N", "N", "N", "N", "N", "Ti", "Ti", "Ti", "Ti", "Ti", "Ti", "Ti", "Ti", "Ti", "N", "N", "N", "N", "N", "N", "N", "N", "N"], "positions_angstrom": [[-0.994, 12.739, 5.501], [-0.994, 5.687, 5.501], [-1.772, 9.214, 5.5], [3.764, 9.214, 5.5], [0.044, 0.661, 6.12], [0.044, 7.713, 6.12], [2.728, 4.188, 6.122], [-2.808, 4.188, 6.122], [-0.076, 10.715, 6.328], [-0.076, 3.663, 6.328], [-2.688, 7.189, 6.325], [2.848, 7.189, 6.325], [1.053, 5.709, 6.996], [1.053, 12.761, 6.996], [-3.817, 9.235, 6.997], [1.719, 9.235, 6.997], [-1.02, 7.21, 8.15], [4.516, 7.21, 8.15], [-1.746, 10.736, 8.152], [-1.746, 3.684, 8.152], [0.01, 2.192, 8.902], [0.01, 9.244, 8.902], [2.758, 5.718, 8.902], [-2.778, 5.718, 8.902], [-0.015, 12.306, 9.081], [0.002, 5.246, 9.165], [-2.77, 8.707, 9.112], [2.791, 8.748, 9.164], [-4.534, 7.228, 9.971], [1.091, 7.256, 9.913], [1.784, 3.71, 9.915], [1.72, 10.803, 9.815], [3.709, 5.398, 11.063], [-1.727, 5.194, 10.974], [-1.147, 8.854, 11.006], [-0.993, 1.658, 11.067], [0.044, 3.751, 11.8], [-0.008, 10.949, 11.633], [-2.814, 7.217, 11.845], [2.689, 7.329, 12.044], [-0.025, 13.835, 12.152], [-0.096, 6.858, 11.914], [-2.777, 10.406, 12.067], [2.813, 10.176, 11.834], [1.137, 1.725, 12.68], [0.821, 8.992, 12.625], [1.559, 5.367, 12.682], [-3.739, 5.088, 12.607], [-0.666, 15.234, 14.644], [1.128, 17.592, 14.606], [-1.266, 19.13, 13.901], [-3.605, 20.787, 14.644], [3.2, 20.009, 14.698], [0.544, 21.428, 14.644], [-1.86, 23.035, 14.512], [-2.937, 16.841, 14.664], [-0.103, 25.403, 14.546], [2.829, 21.94, 14.758], [-0.959, 17.302, 14.737], [-3.422, 18.808, 14.484], [-0.324, 13.278, 14.66], [1.025, 19.542, 14.548], [-1.506, 20.999, 14.752], [1.502, 15.651, 14.594], [0.355, 23.417, 14.454], [3.445, 17.977, 14.679], [-0.294, 13.272, 16.772], [1.558, 15.65, 16.712], [-0.934, 17.24, 16.78], [-3.366, 18.786, 16.729], [3.432, 17.976, 16.752], [0.932, 19.543, 16.742], [-1.522, 21.091, 16.768], [2.799, 21.92, 16.797], [0.311, 23.46, 16.668], [-0.587, 15.256, 16.726], [1.24, 17.595, 16.736], [-1.214, 19.164, 16.817], [-3.676, 20.738, 16.746], [3.084, 19.943, 16.751], [0.63, 21.506, 16.74], [-1.835, 23.066, 16.673], [-3.074, 16.824, 16.745], [0.028, 25.419, 16.706], [-0.602, 15.244, 18.892], [1.244, 17.595, 18.892], [-1.217, 19.162, 18.892], [-3.677, 20.729, 18.892], [3.089, 19.946, 18.892], [0.629, 21.513, 18.892], [-1.832, 23.08, 18.892], [-3.062, 16.812, 18.892], [0.014, 25.43, 18.892], [2.782, 21.905, 18.892], [-0.909, 17.203, 18.892], [-3.37, 18.77, 18.892], [-0.294, 13.286, 18.892], [0.936, 19.554, 18.892], [-1.524, 21.121, 18.892], [1.551, 15.636, 18.892], [0.321, 23.472, 18.892], [3.397, 17.987, 18.892], [-0.294, 13.286, 21.004], [1.551, 15.636, 21.004], [-0.909, 17.203, 21.004], [-3.37, 18.77, 21.004], [3.397, 17.987, 21.004], [0.936, 19.554, 21.004], [-1.524, 21.121, 21.004], [2.782, 21.905, 21.004], [0.321, 23.472, 21.004], [-0.602, 15.244, 21.004], [1.244, 17.595, 21.004], [-1.217, 19.162, 21.004], [-3.677, 20.729, 21.004], [3.089, 19.946, 21.004], [0.629, 21.513, 21.004], [-1.832, 23.08, 21.004], [-3.062, 16.812, 21.004], [0.014, 25.43, 21.004]]}, "notes_on_the_results": {"warnings": ["The first layer has been pulled out of shape. For 1 of its 9 Ti, the nearest atom of the film's other layers is 2.92 Å away, against 2.11 Å as it was laid. Parting the film just behind that layer wasn't calculated."]}, "run_times": ["search of a film's placings with PET-MAD (120 atoms): 95 s on 16 vCPUs (Intel Xeon).", "r²SCAN+rVV10 relaxation of a slab, 5 runs (48 to 120 atoms): 52 to 363 s each on 16 vCPUs (AMD EPYC, Intel Xeon)."]}